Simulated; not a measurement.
{"formula": "MgPd5Si", "space_group": "P4/mmm", "property": "electric field gradients and quadrupole couplings", "method": {"name": "r²SCAN", "program": "our DFT code", "known_error": "In our tests on 74 crystals, 83 quadrupole couplings of various elements lay typically 10% from the measured ones, and within 25% four times in five, though small ones can be far off."}, "notes": ["The gradients are for atoms at rest. Vzz is the tensor's principal value of largest size. A coupling is the size of eQVzz/h, for the isotope's tabulated quadrupole moment Q (Stone, IAEA, INDC(NDS)-0833, 2021). A site's number counts its element's sites in the structure's order."], "caution": "Some of these results are doubtful; see the notes after them.", "structure": {"cell": {"a": 3.953, "c": 6.835}, "sites": [["Mg", "1a", 0, 0, 0], ["Pd", "1c", 0.5, 0.5, 0], ["Pd", "4i", 0, 0.5, 0.2933], ["Si", "1d", 0.5, 0.5, 0.5]], "relaxed_in": "r²SCAN", "starting_structure": "a calculated one, made by putting other elements into a structure from the Materials Project or the Crystallography Open Database and relaxing it with the learned potential PET-OMat"}, "values": {"sites": {"Mg": {"Vzz_1e21_V_per_m2": -0.14, "asymmetry": 0.0, "Vzz_axis": "along c", "isotope": "25Mg", "quadrupole_coupling_size_MHz": 0.679, "highest_NQR_line_MHz": 0.204}, "Pd1": {"Vzz_1e21_V_per_m2": -6.4, "asymmetry": 0.0, "isotope": "105Pd", "quadrupole_coupling_size_MHz": 102, "highest_NQR_line_MHz": 30.6}, "Pd2": {"Vzz_1e21_V_per_m2": 2.25, "asymmetry": 0.89, "isotope": "105Pd", "quadrupole_coupling_size_MHz": 35.9, "highest_NQR_line_MHz": 9.66}, "Si": {"Vzz_1e21_V_per_m2": -0.17, "asymmetry": 0.0}}}, "ground_state": {"method": "r²SCAN", "program": "our DFT code", "energy_above_hull_meV_per_atom": 0, "magnetic_order": "none"}, "notes_on_the_results": {"notes": ["The gradient at Pd1 and Pd2 is what is left of large parts that cancel. In our repeats of gradients over 0.3 × 10²¹ V/m² that passed our other checks, our DFT code's and VASP's sizes differed by over a quarter at 3 of 36 sites of Pd and 12 of 55 of Pt.", "At Pd1, Pd2 and Si, a coarser mesh of k-points may change the gradient by up to a quarter, or by 0.04 × 10²¹ V/m² where it is small.", "Where the asymmetry is near 1, Vzz's sign and axis say little."]}, "run_times": {"this_property": ["Our DFT code, r²SCAN single point with electric field gradients (7 atoms, 3,600 k-points): 13 s on 16 vCPUs (AMD EPYC).", "Our DFT code, r²SCAN single point with electric field gradients (7 atoms, 1,728 k-points): 22 s on 4 vCPUs (AMD EPYC).", "Together these used 4.9 vCPU-minutes."]}}